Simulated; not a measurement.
{"material": "amorphous SiO₂/largely crystalline HfO₂ with an oxide layer of 50% Ga and 50% Li", "family": "dipole layers between amorphous silica and largely crystalline hafnia", "design": {"dopant": "Li", "codopant": "Ga", "share": 50}, "added_cations_1e14_per_cm2": {"Ga": 3.63, "Li": 3.63}, "method": "Learned potentials made this structure. NEP89 quenched the two films, and PET-MAD relaxed them, and then, with every mass set to 25 u, melted the middle of the stack at 5000 K, held it at 3200 K for 4.5 ps, cooled it to 1400 K in 9 ps and then to 100 K, and relaxed it. r²SCAN at 500 eV (PAW, Γ point, dipole correction) then relaxed it for up to 12 steps, towards 0.12 eV/Å. Atoms tagged 0 stayed where the potentials put them, and those tagged 2 moved as one body. The undoped stacks' and crystalline oxides' values were calculated beforehand in the DFT code, with the same PAW files. A threshold shift is the vacuum step of a blank, which is the same stack with a layer of HfO₂, less this stack's.", "check_against_measurements": "This method missed its check: for six elements, differences between mean shifts were 0.32 V off, where 0.25 was allowed and predicting no change gives 0.44. That supports a large change's direction, and not its size. The other quantities are unchecked. No measured shift was compared for Ga. No measured shift was compared for Li.", "limits": "There is no silicon channel, gate metal or fixed charge, and the layer was put at the interface by hand. The potentials have no explicit long-range electrostatics. PET-MAD's energies favour large dipoles more than r²SCAN's do, so it probably exaggerates differences between layers. The slab's free faces can set its gap. The melt's height is fixed by an assumed volume for each oxide, which the added thickness mostly repeats.", "note": "This is one small glass. Its step scatters from glass to glass by 0.6 to 1.2 V, depending on the layer, so only the mean of many is a prediction. A state's shares are as the DFT code divides it among the atoms, and another division would give other shares.", "zero_of_the_shifts": "The blank only adds HfO₂ to HfO₂, which should shift nothing, yet its vacuum step lies 0.26 ± 0.05 V from that of the stack with no layer, for an unknown cause. So the zero of these shifts is unsure by about that much, and those from the blank were mostly more negative than the measured ones.", "threshold_shift_of_all_cells_V": {"mean": -0.603, "standard_error": 0.082, "cells": 127, "mean_from_the_stack_with_no_layer": -0.336}, "r2SCAN": {"vacuum_step_hafnia_less_silica_eV": -0.965, "slab_gap_eV": 4.049, "highest_filled_state_shares": {"Si": 0.01, "O": 0.95, "Hf": 0.03, "Li": 0.01, "Ga": 0.01}, "lowest_empty_state_shares": {"Si": 0.02, "O": 0.5, "Hf": 0.29, "Li": 0.02, "Ga": 0.17}, "threshold_shift_V": 0.344, "largest_force_left_eV_per_angstrom": 0.137, "dopants": {"Ga": {"effective_coordination_number": 4.22, "oxygen_bond_angstrom": 1.887, "share_of_its_oxygens_on_Si": 0.2, "share_of_its_oxygens_on_Hf": 0.87}, "Li": {"effective_coordination_number": 2.75, "oxygen_bond_angstrom": 1.944, "share_of_its_oxygens_on_Si": 0.45, "share_of_its_oxygens_on_Hf": 0.64}}, "Si_O_Si_bridges": 42, "oxygens_on_one_Si": 12, "O_O_bonds": 0}, "structure_from_the_learned_potentials": {"cell_angstrom": [10.5, 10.5, 28.0], "elements": "Si O O Si Si O O O O Si O O O Si O Si O Si O O O O Si O Si Si Si Si O O Si O O O Si Si Si Si O O O O Si O O O Si O O O O O O O O Si O O O O O O O O O Si O Si O Si O Si O O O Hf O O Hf O Hf Hf Hf O O Hf Hf O Hf O O O Hf O Hf O O O O O Hf Hf O O Hf O Hf O O O O O O Hf Hf O O Hf O O O O O Hf O Hf O O O Hf O Hf O O O Hf Hf O O Hf O O O O O Li O O Ga Li Li O Ga O Ga O Ga O Li O", "tags": "0111101011101010110111000111001100110100100001010011111111011110001000012122112121212112222112111121222122111121111221221211222222122112121121211111111111111111", "positions_angstrom": [[6.169, 8.598, 8.386], [9.87, 10.417, 12.615], [9.544, 2.889, 9.921], [8.339, 10.413, 12.168], [8.471, 7.887, 15.592], [3.147, 6.063, 6.627], [1.068, 7.922, 12.813], [7.966, 6.501, 5.883], [5.528, 8.042, 9.765], [6.253, 8.931, 13.842], [7.26, 10.121, 13.353], [3.481, 0.656, 8.046], [4.186, 4.94, 13.599], [1.668, 5.991, 7.317], [5.732, 8.191, 12.5], [1.436, 3.488, 6.018], [2.404, 10.401, 13.19], [9.255, 2.709, 14.038], [7.749, 8.847, 8.577], [10.16, 5.84, 13.285], [5.013, 1.523, 10.007], [1.027, 5.382, 15.632], [9.06, 3.06, 6.363], [9.16, 4.525, 7.008], [2.323, 1.757, 8.234], [8.498, 2.895, 11.218], [3.616, 5.202, 12.128], [0.128, 7.071, 9.268], [2.502, 4.258, 5.004], [5.231, 5.897, 5.227], [8.867, 9.366, 9.599], [7.31, 3.872, 10.948], [0.892, 1.212, 8.756], [1.892, 6.64, 8.796], [4.778, 8.034, 11.216], [10.171, 5.475, 14.841], [6.396, 6.218, 6.37], [3.458, 0.214, 12.02], [6.425, 4.864, 7.308], [9.197, 1.808, 7.397], [7.161, 7.847, 14.652], [5.918, 7.503, 7.226], [6.14, 3.351, 6.731], [2.119, 2.193, 6.682], [5.834, 2.175, 7.8], [2.95, 2.965, 9.113], [3.899, 4.96, 5.654], [3.789, 9.338, 11.195], [10.445, 3.09, 5.423], [4.702, 3.563, 5.982], [4.642, 0.87, 12.907], [2.773, 1.402, 11.138], [0.029, 6.424, 10.739], [9.458, 3.199, 12.52], [4.161, 6.539, 11.348], [3.743, 2.508, 10.457], [4.05, 3.864, 11.255], [9.093, 0.422, 9.428], [7.493, 2.953, 5.848], [2.002, 5.432, 12.149], [9.073, 6.356, 15.706], [10.332, 8.652, 9.403], [7.88, 1.377, 11.58], [9.209, 6.753, 8.214], [0.376, 6.528, 6.396], [5.028, 0.92, 8.465], [8.21, 9.206, 11.074], [9.854, 1.72, 8.879], [5.696, 10.062, 7.965], [9.309, 6.097, 6.766], [1.32, 4.409, 7.377], [0.744, 6.447, 12.23], [7.407, 10.037, 21.178], [3.626, 8.51, 17.236], [2.153, 2.302, 22.943], [5.657, 3.673, 21.468], [5.663, 0.962, 18.858], [9.12, 8.276, 19.424], [3.909, 6.257, 22.571], [5.703, 8.705, 19.298], [2.157, 3.672, 21.47], [0.639, 9.574, 13.856], [9.156, 8.923, 21.471], [1.952, 10.047, 15.483], [5.66, 5.111, 22.994], [7.452, 1.778, 18.88], [0.481, 7.464, 18.934], [7.406, 7.511, 20.986], [0.409, 6.258, 22.571], [0.404, 7.51, 20.986], [9.157, 7.553, 22.944], [7.663, 0.489, 16.956], [0.479, 2.036, 18.913], [5.659, 10.362, 22.994], [3.926, 7.481, 18.873], [2.149, 8.737, 19.367], [0.29, 8.85, 17.521], [2.321, 6.27, 18.851], [2.154, 7.552, 22.946], [9.618, 8.888, 15.057], [2.156, 8.922, 21.472], [7.409, 6.258, 22.57], [3.902, 7.51, 20.987], [5.259, 2.038, 15.32], [0.407, 1.009, 22.568], [0.407, 10.036, 21.18], [2.015, 4.842, 17.478], [7.803, 5.607, 18.236], [3.434, 5.674, 16.319], [0.523, 3.274, 17.169], [0.403, 2.26, 20.984], [3.578, 3.418, 17.352], [2.664, 2.406, 15.025], [9.169, 4.414, 17.422], [7.299, 7.492, 18.854], [9.157, 10.361, 22.994], [3.9, 2.26, 20.985], [4.26, 4.028, 15.405], [0.409, 4.787, 21.181], [2.158, 10.36, 22.995], [2.013, 3.477, 19.336], [5.654, 2.303, 22.94], [5.728, 3.46, 19.255], [2.144, 9.939, 17.547], [2.16, 5.11, 22.996], [3.907, 1.009, 22.569], [9.154, 2.303, 22.94], [3.907, 4.786, 21.181], [5.655, 7.552, 22.942], [9.157, 3.674, 21.468], [9.234, 3.365, 19.225], [7.408, 1.009, 22.567], [3.906, 10.036, 21.181], [0.452, 0.813, 17.152], [2.197, 0.901, 19.052], [5.656, 8.924, 21.47], [3.926, 2.033, 18.748], [7.402, 2.262, 20.984], [3.752, 0.665, 17.055], [3.764, 0.601, 14.886], [9.158, 5.112, 22.994], [9.215, 0.701, 19.028], [7.408, 4.789, 21.178], [8.017, 8.357, 17.1], [0.024, 5.709, 18.12], [6.308, 1.796, 12.834], [9.394, 4.014, 15.081], [10.352, 1.635, 14.539], [1.07, 2.008, 15.813], [3.923, 7.396, 15.733], [6.816, 4.785, 9.556], [5.957, 4.619, 16.13], [9.311, 10.092, 17.446], [7.748, 2.194, 14.235], [6.093, 4.695, 17.921], [7.624, 3.003, 17.237], [6.994, 1.845, 15.849], [5.052, 9.428, 14.806], [5.353, 10.02, 17.655], [5.484, 6.307, 18.576]]}, "structure_after_r2SCAN": {"cell_angstrom": [10.5, 10.5, 28.0], "elements": "Si O O Si Si O O O O Si O O O Si O Si O Si O O O O Si O Si Si Si Si O O Si O O O Si Si Si Si O O O O Si O O O Si O O O O O O O O Si O O O O O O O O O Si O Si O Si O Si O O O Hf O O Hf O Hf Hf Hf O O Hf Hf O Hf O O O Hf O Hf O O O O O Hf Hf O O Hf O Hf O O O O O O Hf Hf O O Hf O O O O O Hf O Hf O O O Hf O Hf O O O Hf Hf O O Hf O O O O O Li O O Ga Li Li O Ga O Ga O Ga O Li O", "tags": "0111101011101010110111000111001100110100100001010011111111011110001000012122112121212112222112111121222122111121111221221211222222122112121121211111111111111111", "positions_angstrom": [[6.169, 8.598, 8.386], [9.877, 10.24, 12.73], [9.493, 2.85, 9.953], [8.381, 10.309, 12.192], [8.57, 7.734, 15.637], [3.147, 6.063, 6.627], [0.982, 7.778, 12.971], [7.966, 6.501, 5.883], [5.536, 8.036, 9.766], [6.368, 8.753, 13.832], [7.267, 10.026, 13.357], [3.481, 0.656, 8.046], [4.23, 4.781, 13.637], [1.668, 5.991, 7.317], [5.828, 8.055, 12.483], [1.436, 3.488, 6.018], [2.379, 10.284, 13.214], [9.424, 2.502, 14.108], [7.749, 8.847, 8.577], [10.33, 5.524, 13.284], [5.042, 1.467, 10.016], [1.208, 5.085, 15.644], [9.06, 3.06, 6.363], [9.16, 4.525, 7.008], [2.323, 1.757, 8.234], [8.559, 2.802, 11.337], [3.691, 5.098, 12.171], [0.124, 7.046, 9.279], [2.502, 4.258, 5.004], [5.231, 5.897, 5.227], [8.882, 9.346, 9.587], [7.385, 3.827, 11.311], [0.892, 1.212, 8.756], [1.892, 6.64, 8.796], [4.849, 7.914, 11.222], [10.345, 5.26, 14.866], [6.396, 6.218, 6.37], [3.463, 0.046, 12.059], [6.425, 4.864, 7.308], [9.197, 1.808, 7.397], [7.393, 7.701, 14.532], [5.918, 7.503, 7.226], [6.14, 3.351, 6.731], [2.119, 2.193, 6.682], [5.834, 2.175, 7.8], [2.946, 2.914, 9.185], [3.899, 4.96, 5.654], [3.749, 9.124, 11.284], [10.445, 3.09, 5.423], [4.702, 3.563, 5.982], [4.689, 0.613, 12.938], [2.836, 1.28, 11.193], [0.062, 6.401, 10.767], [9.64, 2.948, 12.584], [4.416, 6.329, 11.339], [3.768, 2.402, 10.492], [4.144, 3.768, 11.273], [9.113, 0.397, 9.413], [7.493, 2.953, 5.848], [2.129, 5.469, 12.092], [9.349, 6.306, 15.622], [10.348, 8.628, 9.422], [7.937, 1.274, 11.629], [9.209, 6.753, 8.214], [0.376, 6.528, 6.396], [5.028, 0.92, 8.465], [8.249, 9.144, 11.07], [9.854, 1.72, 8.879], [5.696, 10.062, 7.965], [9.309, 6.097, 6.766], [1.32, 4.409, 7.377], [0.771, 6.34, 12.25], [7.588, 9.672, 21.226], [3.866, 8.232, 17.304], [2.334, 1.936, 22.992], [5.838, 3.308, 21.517], [5.842, 0.629, 18.862], [9.284, 7.913, 19.458], [4.09, 5.891, 22.62], [5.864, 8.35, 19.367], [2.338, 3.306, 21.519], [0.693, 9.469, 13.963], [9.337, 8.558, 21.519], [2.148, 9.678, 15.518], [5.841, 4.746, 23.043], [7.645, 1.409, 18.926], [0.641, 7.167, 18.974], [7.586, 7.146, 21.035], [0.59, 5.893, 22.62], [0.585, 7.145, 21.035], [9.338, 7.187, 22.993], [7.852, 0.201, 16.981], [0.686, 1.694, 18.968], [5.84, 9.996, 23.042], [4.112, 7.145, 18.924], [2.334, 8.407, 19.409], [0.485, 8.567, 17.581], [2.485, 5.955, 18.894], [2.335, 7.186, 22.995], [9.627, 8.966, 15.366], [2.337, 8.557, 21.521], [7.59, 5.892, 22.619], [4.083, 7.145, 21.036], [5.436, 1.746, 15.286], [0.588, 0.643, 22.617], [0.588, 9.67, 21.229], [2.182, 4.566, 17.514], [7.969, 5.265, 18.281], [3.614, 5.403, 16.368], [0.699, 2.989, 17.239], [0.584, 1.894, 21.033], [3.752, 3.128, 17.365], [2.842, 2.155, 15.044], [9.353, 4.074, 17.535], [7.458, 7.146, 18.896], [9.338, 9.996, 23.043], [4.081, 1.894, 21.034], [4.42, 3.78, 15.434], [0.59, 4.422, 21.23], [2.339, 9.995, 23.043], [2.21, 3.138, 19.38], [5.835, 1.938, 22.988], [5.878, 3.122, 19.298], [2.353, 9.609, 17.597], [2.341, 4.744, 23.044], [4.088, 0.644, 22.618], [9.335, 1.938, 22.989], [4.088, 4.421, 21.229], [5.836, 7.187, 22.991], [9.338, 3.308, 21.517], [9.428, 3.03, 19.293], [7.589, 0.644, 22.616], [4.087, 9.67, 21.229], [0.701, 0.544, 17.142], [2.39, 0.568, 19.098], [5.837, 8.558, 21.518], [4.111, 1.733, 18.774], [7.583, 1.897, 21.032], [3.913, 0.396, 17.07], [3.889, 0.329, 14.93], [9.339, 4.746, 23.043], [9.439, 0.383, 18.991], [7.589, 4.423, 21.227], [7.952, 7.964, 17.115], [0.184, 5.428, 18.124], [6.407, 1.45, 13.104], [9.527, 3.822, 15.154], [10.542, 1.43, 14.604], [1.267, 1.82, 15.865], [4.071, 7.169, 15.763], [6.078, 4.792, 10.716], [6.13, 4.305, 16.151], [9.578, 9.886, 17.278], [7.945, 1.949, 14.332], [6.27, 4.349, 17.955], [7.768, 2.695, 17.319], [7.145, 1.568, 15.912], [5.174, 9.147, 14.846], [5.532, 9.649, 17.685], [5.64, 5.943, 18.629]]}, "run_times": ["melt and quench of 2 cells with the learned potential PET-MAD, 64 runs (160 atoms): 3,092 to 6,317 s each on 4 vCPUs (AMD EPYC, Intel Xeon).", "r²SCAN relaxation, 128 runs (160 atoms): 94 to 675 s each on 16 vCPUs (AMD EPYC, Intel Xeon).", "HSE06 single point, 4 runs (160 atoms): 408 to 799 s each on 16 vCPUs (AMD EPYC, Intel Xeon)."]}